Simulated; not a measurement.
{"formula": "Sr2ScGaS5", "space_group": "Cmc2_1", "property": "point defect", "of": {"defect": "Sr on Sc's site"}, "method": {"name": "r²SCAN supercell at one k-point, searched from several starting structures in PBEsol, corrected for its size, and set against HSE06's band edges", "program": "VASP 6.6.1, with our DFT code for the band edges and the permittivity, and pydefect 0.10.1 for the correction", "known_error": "This sort of defect wasn't checked systematically, but donors' levels deeper than 0.1 eV were 0.4 eV from measured ones on average, and anion vacancies' 0.6 eV, and localised holes were up to 0.8 eV too deep; formation energies were 0.5 eV off for Schottky and Frenkel pairs, nearly all in halides, and a like calculation of neutral oxygen vacancies was 0.8 eV off."}, "notes": ["Charges from +1 to −1 were calculated, in a supercell of 54 atoms whose images lie 10.5 Å apart. There, at one mean-value k-point, away from Γ, VASP relaxed ten defect structures with PBEsol, and then, with r²SCAN, the best at each charge that the defect held. A relaxation stops, often at its first step in the second functional, once it is predicted to gain under 4 meV more in the first or 8 meV in the second, and that gain is counted. One that runs out of steps may have up to 50 meV left. The size correction (after Kumagai and Oba) uses a static permittivity of 12.9 to 14.4 by axis.", "The remaining notes are on the crystal's structure and ground state.", "The gap in r²SCAN is typically 20 to 30% too narrow, by our tests."], "caution": "Some of these results are doubtful; see the notes after them.", "structure": {"cell": {"a": 3.861, "b": 17.436, "c": 12.265}, "sites": [["Sr", "4a", 0, 0.1177, 0], ["Sr", "4a", 0, 0.1299, 0.3634], ["Sc", "4a", 0, 0.2101, 0.6566], ["Ga", "4a", 0, 0.4404, 0.2476], ["S", "4a", 0, 0.0502, 0.6421], ["S", "4a", 0, 0.2919, 0.0191], ["S", "4a", 0, 0.3131, 0.3046], ["S", "4a", 0, 0.3509, 0.678], ["S", "4a", 0, 0.4989, 0.9062]], "relaxed_in": "r²SCAN", "starting_structure": "a calculated one from the Alexandria database"}, "values": {"host_band_gap_eV": 2.93, "stable_charges": [0, -1], "further_charges_may_be_stable": true, "transition_levels": [{"charges": "0/-1", "above_valence_band_eV": 0.55, "below_conduction_band_eV": 2.38, "kind": "hole localised at the defect"}], "formation_energy_with_fermi_level_at_valence_band_top_eV": {"+1": 1.91, "0": 1.69, "-1": 2.24}, "formation_energy_with_fermi_level_in_mid_gap_eV": 0.77, "growth_for_these_energies": {"favours_the_defect": "most", "chemical_potentials_from_elements_at_0_K_eV": {"Sr": -4.93, "Sc": -5.63}, "in_equilibrium_with": ["the phases into which the crystal would decompose, in its place", "elemental S", "solid SrS from the Materials Project", "solid SrSc₂S₄ from the Materials Project"]}, "opposite_growth": {"chemical_potentials_from_elements_at_0_K_eV": {"Sr": -3.35, "Sc": -3.27}, "in_equilibrium_with": ["the phases into which the crystal would decompose, in its place", "elemental Ga", "solid SrS from the Materials Project", "solid SrGa₂S₄ from the Materials Project", "solid SrSc₂S₄ from the Materials Project"], "adds_to_formation_energy_eV": 0.79}, "unpaired_electrons": {"0": 1, "-1": 0}, "capture_of_a_carrier": {"charge_before": 0, "captures": "electron", "zero_phonon_line_eV": 2.38, "relaxation_energy_eV": 0.58, "mean_phonon_energy_meV": 23, "huang_rhys_factor": 25.6, "classical_barrier_to_nonradiative_capture_eV": 1.39, "emission_peak_if_radiative_eV": 1.8, "emission_width_at_300_K_eV": 0.42}}, "ground_state": {"method": "r²SCAN", "program": "our DFT code", "energy_above_hull_meV_per_atom": 13, "magnetic_order": "none"}, "notes_on_the_results": {"notes": ["Aligned by the mean electrostatic potential, HSE06's valence-band top lies 0.39 eV below r²SCAN's, and its conduction-band bottom 0.26 eV above r²SCAN's, whose gap is 2.29 eV with the supercell's settings. Unless it is said below, a deep level stays put while those edges move, so its depth changes by that edge's shift.", "At the level (0/−1) the hole is localised on a single S (one with 5 Sr neighbours). Its energy is taken from the orbital that it empties, in the distorted cell with that orbital filled, since r²SCAN would spread it out, and moves with the valence-band top from r²SCAN to HSE06. It isn't known whether the defect can turn positive, since no starting structure put a second hole into the first one's distortion.", "At a charge of −1, it has 6 S at 2.82 to 3.03 Å, where Sc had 6 S at 2.47 to 2.79 Å. At a charge of 0 the defect has the localised hole. 51% of its orbital is on one S, with 29% in all on two more S nearby. The first S's 5 bonds to Sr, of 2.82 to 2.96 Å, lengthen by between 0.05 and 0.16 Å.", "At a charge of +1 it or the atoms near it can rearrange, but the best such structure that was found misses being stable by 0.22 eV where it comes nearest: it has 6 S at 2.73 to 2.88 Å and 1 Ga at 3.21 Å, where Sc had 6 S at 2.47 to 2.79 Å, and lies 0.6 Å off the site, and 2 S atoms have moved 0.7 to 0.9 Å off their sites, and two S have formed a bond of 2.14 Å.", "These energies put the crystal 13 meV per atom above its competing phases of other formulas, which is within the functional's error, so it is taken as level with them, which narrows the chemical potentials' range or fixes them.", "At a charge of 0 the defect can capture an electron from the conduction-band bottom, which frees 2.38 eV. The atoms then move, by 3.4 amu^½ Å in mass-weighted distance, and give 0.58 eV to phonons, so the emission peaks at 1.80 eV. Of that relaxation, 0.23 eV is the correction for the cell's size, mostly for the ions' polarisation beyond it. The motion and its forces are only those within the cell. By the forces that set off that motion, the phonons' mean energy is 23 meV, and so the Huang–Rhys factor is 26. That makes the band 0.27 eV wide at half its height in the cold, and 0.42 eV at 300 K. The two states' parabolas cross 1.4 eV up, which is the classical barrier to capture without light. Any error in HSE06's gap passes into these energies. Stiff modes rule the phonons' mean energy, so the Huang–Rhys factor is a lower bound. In our tests in GaN, this method's emission peaks were 0.15 to 0.9 eV too low.", "By this method a hole also traps itself in the perfect crystal, by 0.15 eV, so no more than the rest of its depth binds it to the defect.", "With the Fermi level less than 0.69 eV below the conduction-band bottom its energy is below zero, so it would form until it had pushed the Fermi level back.", "Only the nearest neighbours are listed, so longer bonds may be left out. HSE06 often makes so wide a gap too narrow, by a few tenths of an eV or, in the widest, by over 2 eV, so levels may lie further from one edge or both than is given, and one just inside the true gap may be missed. The edges' error also passes into the formation energies of charged states, and of those with a shallow or localised carrier."]}, "run_times": {"this_property": ["Our DFT code, r²SCAN single point (18 atoms, 24 k-points): 8 s on 4 vCPUs (AMD EPYC).", "Our DFT code, HSE06 single point (18 atoms, 24 k-points): 2.7 min on 16 vCPUs (Intel Xeon).", "Our DFT code, r²SCAN single point with band energies (18 atoms, 81 k-points, bands at 4 k-points): 87 s on 4 vCPUs (Intel Xeon).", "Our DFT code, r²SCAN DFPT Γ-point phonons, permittivity and Born charges with their ground state (18 atoms, 40 k-points, further k-points of its own for the field's response): 88 s on 16 vCPUs (AMD EPYC).", "pydefect, finite-size charge corrections, 18 runs: 2 to 4 s each on 4 vCPUs, summing to 48 s.", "Its runs, timed or not, include those on the perfect crystal, and any on an element, but not those behind its hull of competing phases."]}}